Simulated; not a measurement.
{"material": "amorphous SiO₂/largely crystalline HfO₂ with an oxide layer of 75% Tm and 25% C", "family": "dipole layers between amorphous silica and largely crystalline hafnia", "design": {"dopant": "Tm", "codopant": "C", "share": 25}, "added_cations_1e14_per_cm2": {"C": 1.81, "Tm": 5.44}, "method": "Learned potentials made this structure. NEP89 quenched the two films, and PET-MAD relaxed them, and then, with every mass set to 25 u, melted the middle of the stack at 5000 K, held it at 3200 K for 4.5 ps, cooled it to 1400 K in 9 ps and then to 100 K, and relaxed it. r²SCAN in our DFT code at 500 eV (PAW, Γ point, dipole correction) then relaxed it for up to 12 steps, towards 0.12 eV/Å. Atoms tagged 0 stayed where the potentials put them, and those tagged 2 moved as one body. The undoped stacks' and crystalline oxides' values were calculated beforehand in our DFT code, with the same PAW files. A threshold shift is the vacuum step of a blank, which is the same stack with a layer of HfO₂, less this stack's. The learned potential is poor for open 4f shells, so it melted Lu in place of Tm, and only the DFT relaxation tells the two apart. There Tm is trivalent, with its 4f electrons held in the core, so their levels are left out of the gap. In trials with C alone, no chain of bonds joined the silica to the hafnia in 12 of 16 cells. The shift of such a cell is that of two separate faces with the oxide between them, and not of a bonded gate stack. About half of the carbon was free CO₂.", "check_against_measurements": "This method missed its check: for six elements, differences between mean shifts were 0.32 V off, where 0.25 was allowed and predicting no change gives 0.44. That supports a large change's direction, and not its size. The other quantities are unchecked. No measured shift was compared for C. No measured shift was compared for Tm.", "limits": "There is no silicon channel, gate metal or fixed charge, and the layer was put at the interface by hand. The potentials have no explicit long-range electrostatics. PET-MAD's energies favour large dipoles more than r²SCAN's do, so it probably exaggerates differences between layers. The slab's free faces can set its gap. The melt's height is fixed by an assumed volume for each oxide, which the added thickness mostly repeats.", "note": "This is one small glass. Its step scatters from glass to glass by 0.6 to 1.2 V, depending on the layer, so only the mean of many is a prediction. A state's shares are as our DFT code divides it among the atoms, and another division would give other shares.", "caution": "Some of these results are doubtful; see the notes after them.", "zero_of_the_shifts": "The blank only adds HfO₂ to HfO₂, which should shift nothing, yet its vacuum step lies 0.26 ± 0.05 V from that of the stack with no layer, for an unknown cause. So the zero of these shifts is unsure by about that much, and those from the blank were mostly more negative than the measured ones.", "threshold_shift_of_all_cells_V": {"mean": -0.318, "standard_error": 0.092, "cells": 124, "mean_from_the_stack_with_no_layer": -0.047}, "r2SCAN": {"vacuum_step_hafnia_less_silica_eV": -0.975, "slab_gap_eV": 4.113, "highest_filled_state_shares": {"O": 0.95, "Si": 0.0, "Hf": 0.05, "Tm": 0.0, "C": 0.0}, "lowest_empty_state_shares": {"O": 0.43, "Si": 0.02, "Hf": 0.42, "Tm": 0.02, "C": 0.12}, "threshold_shift_V": -0.453, "largest_force_left_eV_per_angstrom": 0.202, "dopants": {"C": {"effective_coordination_number": 2.49, "oxygen_bond_angstrom": 1.22, "share_of_its_oxygens_on_Si": 0.0, "share_of_its_oxygens_on_Hf": 0.2}, "Tm": {"effective_coordination_number": 5.12, "oxygen_bond_angstrom": 2.198, "share_of_its_oxygens_on_Si": 0.27, "share_of_its_oxygens_on_Hf": 0.73}}, "Si_O_Si_bridges": 43, "oxygens_on_one_Si": 10, "O_O_bonds": 0}, "structure_from_the_learned_potentials": {"cell_angstrom": [10.5, 10.5, 29.0], "elements": "O Si Si Si O O O Si O O O Si Si O Si O Si Si Si O Si O O Si O O O Si Si O O O O O Si O O Si O O Si O O O O Si O O Si O O O O Si O Si O O O Si Si O O Si O O O O O O O O O O O O O O O Hf O O O Hf O O O Hf O O Hf O Hf O O O O Hf O O O Hf O O Hf O O Hf Hf Hf O O O Hf O Hf O O O O O Hf Hf Hf Hf O O O Hf Hf O O Hf O O O Hf Hf Hf O Hf O O O Tm O Tm C O Tm Tm O Tm O O O O C O O O O O Tm O", "tags": "001111000001101110010001101001100011101001111100110101001111100011011110122121111112121212212111211222211221211221212212121221111222122211212221111111111111111111111", "positions_angstrom": [[3.377, 3.662, 5.715], [4.443, 4.417, 6.699], [7.118, 6.548, 8.867], [3.667, 8.949, 14.715], [7.84, 7.118, 12.022], [1.793, 5.796, 11.305], [4.053, 10.207, 8.163], [3.452, 9.07, 7.16], [10.32, 10.194, 5.528], [0.429, 7.787, 6.812], [9.6, 4.135, 7.026], [4.099, 8.908, 11.647], [4.783, 0.434, 9.446], [0.727, 4.237, 5.071], [6.882, 5.19, 14.455], [4.219, 10.259, 10.777], [1.343, 7.36, 11.136], [1.226, 7.245, 8.16], [0.24, 4.218, 8.145], [2.623, 4.3, 13.418], [5.361, 7.169, 6.643], [0.87, 9.965, 7.983], [9.397, 2.346, 5.038], [7.159, 8.327, 11.022], [0.67, 1.058, 9.977], [4.699, 8.564, 6.256], [8.251, 1.972, 10.687], [9.644, 3.925, 5.439], [10.428, 0.563, 8.658], [0.178, 7.696, 12.244], [9.004, 10.468, 9.16], [4.219, 6.012, 6.576], [7.773, 5.666, 7.67], [6.551, 6.678, 5.651], [1.373, 2.05, 11.054], [4.521, 2.004, 9.641], [9.952, 3.722, 9.459], [0.819, 9.331, 6.483], [4.6, 2.136, 14.165], [2.749, 7.837, 7.998], [1.814, 3.294, 5.918], [7.828, 7.807, 9.623], [2.103, 1.483, 12.327], [2.712, 8.228, 11.205], [3.299, 4.166, 18.659], [3.118, 5.182, 12.087], [6.019, 4.172, 6.306], [0.948, 5.666, 8.256], [7.846, 0.467, 10.148], [6.422, 0.344, 9.38], [9.992, 1.498, 7.405], [5.031, 8.165, 15.149], [1.41, 1.772, 5.507], [3.722, 3.403, 9.704], [2.364, 9.515, 6.032], [7.235, 5.285, 6.161], [3.916, 6.37, 12.808], [2.17, 3.061, 10.052], [0.725, 7.68, 9.656], [9.301, 3.236, 10.86], [7.342, 5.512, 11.618], [4.112, 3.984, 8.223], [5.928, 7.349, 8.171], [10.37, 1.303, 5.824], [6.715, 5.577, 10.128], [0.075, 2.842, 11.785], [1.483, 3.366, 7.516], [7.74, 9.808, 11.354], [5.569, 8.189, 11.266], [8.605, 4.518, 11.564], [4.059, 4.402, 10.952], [8.346, 4.826, 5.044], [8.094, 3.452, 17.871], [3.561, 5.266, 22.145], [0.059, 0.015, 22.142], [8.865, 6.517, 20.308], [7.059, 7.794, 21.955], [5.077, 6.575, 20.247], [0.248, 4.15, 18.693], [3.261, 8.295, 19.916], [3.515, 9.304, 18.132], [4.504, 6.68, 17.346], [3.284, 10.232, 15.577], [0.06, 3.792, 23.531], [5.233, 9.153, 20.068], [8.808, 2.499, 23.902], [10.256, 6.927, 15.021], [1.81, 1.129, 22.424], [2.082, 5.648, 16.356], [5.309, 7.751, 23.91], [3.561, 3.791, 23.527], [6.54, 8.839, 17.701], [5.312, 1.128, 22.425], [7.612, 6.672, 14.778], [8.955, 8.964, 19.468], [8.924, 1.236, 20.196], [3.558, 2.54, 21.941], [7.244, 2.486, 19.684], [3.756, 1.313, 18.22], [1.814, 4.939, 23.961], [3.56, 0.013, 22.139], [8.81, 6.384, 22.442], [1.809, 2.498, 23.895], [8.725, 0.425, 15.964], [9.261, 7.697, 13.617], [8.81, 10.195, 23.958], [0.061, 5.268, 22.149], [5.3, 10.387, 18.55], [0.059, 9.048, 23.537], [8.947, 5.144, 18.758], [9.142, 9.575, 14.251], [5.31, 2.497, 23.897], [0.052, 2.544, 21.944], [6.181, 7.276, 16.473], [5.31, 4.938, 23.96], [0.002, 2.516, 19.825], [0.051, 7.795, 21.956], [8.807, 7.752, 23.917], [8.756, 3.818, 20.253], [7.059, 2.542, 21.942], [1.535, 9.262, 19.91], [8.809, 1.132, 22.427], [4.964, 5.371, 18.741], [5.312, 6.38, 22.438], [7.061, 3.791, 23.53], [2.486, 7.842, 14.962], [5.361, 1.284, 20.269], [5.64, 3.701, 19.616], [3.747, 2.551, 19.793], [3.56, 9.047, 23.534], [7.062, 5.267, 22.147], [1.811, 10.194, 23.956], [0.11, 7.842, 19.838], [5.309, 10.194, 23.956], [1.807, 7.752, 23.909], [8.812, 4.94, 23.962], [0.989, 7.341, 16.419], [2.2, 0.265, 17.171], [7.06, 9.046, 23.536], [1.91, 6.743, 20.242], [1.81, 6.381, 22.439], [7.061, 0.014, 22.142], [3.558, 7.792, 21.953], [0.262, 1.398, 18.098], [1.594, 3.773, 17.106], [9.969, 1.154, 14.302], [8.857, 2.767, 15.981], [9.314, 0.223, 14.831], [5.896, 0.962, 15.687], [9.069, 0.043, 18.161], [3.59, 5.925, 14.83], [1.872, 1.859, 20.287], [1.439, 2.55, 14.069], [7.024, 6.109, 18.198], [7.707, 3.874, 14.749], [0.135, 3.633, 15.553], [2.141, 1.978, 16.034], [5.224, 1.535, 14.927], [10.326, 6.76, 18.069], [7.085, 0.943, 18.335], [6.443, 5.134, 12.871], [3.978, 9.36, 13.183], [0.767, 9.307, 16.988], [7.056, 7.879, 19.737], [5.59, 5.339, 15.426]]}, "structure_after_r2SCAN": {"cell_angstrom": [10.5, 10.5, 29.0], "elements": "O Si Si Si O O O Si O O O Si Si O Si O Si Si Si O Si O O Si O O O Si Si O O O O O Si O O Si O O Si O O O O Si O O Si O O O O Si O Si O O O Si Si O O Si O O O O O O O O O O O O O O O Hf O O O Hf O O O Hf O O Hf O Hf O O O O Hf O O O Hf O O Hf O O Hf Hf Hf O O O Hf O Hf O O O O O Hf Hf Hf Hf O O O Hf Hf O O Hf O O O Hf Hf Hf O Hf O O O Tm O Tm C O Tm Tm O Tm O O O O C O O O O O Tm O", "tags": "001111000001101110010001101001100011101001111100110101001111100011011110122121111112121212212111211222211221211221212212121221111222122211212221111111111111111111111", "positions_angstrom": [[3.377, 3.662, 5.715], [4.443, 4.417, 6.699], [7.135, 6.548, 8.874], [4.416, 8.85, 14.596], [7.981, 7.147, 12.03], [2.08, 5.772, 11.213], [4.053, 10.207, 8.163], [3.452, 9.07, 7.16], [10.32, 10.194, 5.528], [0.429, 7.787, 6.812], [9.6, 4.135, 7.026], [4.358, 8.812, 11.544], [4.847, 0.404, 9.407], [0.727, 4.237, 5.071], [7.446, 5.053, 14.554], [4.375, 10.209, 10.748], [1.57, 7.317, 11.091], [1.226, 7.245, 8.16], [0.24, 4.218, 8.145], [3.127, 4.321, 13.33], [5.361, 7.169, 6.643], [0.87, 9.965, 7.983], [9.397, 2.346, 5.038], [7.345, 8.303, 10.954], [0.72, 1.087, 9.936], [4.699, 8.564, 6.256], [8.288, 1.98, 10.704], [9.644, 3.925, 5.439], [10.428, 0.563, 8.658], [0.426, 7.55, 12.219], [9.03, 10.461, 9.168], [4.219, 6.012, 6.576], [7.773, 5.666, 7.67], [6.551, 6.678, 5.651], [1.43, 2.084, 11.005], [4.504, 1.946, 9.572], [9.943, 3.734, 9.451], [0.819, 9.331, 6.483], [5.4, 2.184, 13.856], [2.749, 7.837, 7.998], [1.814, 3.294, 5.918], [7.986, 7.765, 9.552], [2.316, 1.523, 12.178], [2.872, 8.26, 11.248], [4.495, 3.958, 18.408], [3.432, 5.181, 11.943], [6.019, 4.172, 6.306], [0.948, 5.666, 8.256], [7.875, 0.489, 10.14], [6.485, 0.39, 9.319], [9.992, 1.498, 7.405], [5.691, 7.896, 15.026], [1.41, 1.772, 5.507], [3.765, 3.354, 9.662], [2.364, 9.515, 6.032], [7.235, 5.285, 6.161], [4.315, 6.396, 12.493], [2.203, 3.138, 10.028], [0.834, 7.675, 9.684], [9.35, 3.237, 10.869], [7.442, 5.554, 11.684], [4.112, 3.984, 8.223], [5.928, 7.349, 8.171], [10.37, 1.303, 5.824], [6.791, 5.612, 10.197], [0.147, 2.841, 11.745], [1.483, 3.366, 7.516], [7.802, 9.814, 11.319], [5.752, 8.11, 10.989], [8.67, 4.517, 11.596], [4.288, 4.301, 10.861], [8.346, 4.826, 5.044], [9.018, 3.366, 17.732], [4.775, 4.946, 21.944], [1.274, -0.305, 21.941], [10.002, 6.214, 20.112], [8.273, 7.474, 21.754], [6.355, 6.199, 20.096], [1.402, 3.936, 18.603], [4.574, 7.851, 19.555], [4.662, 9.274, 17.968], [5.421, 6.811, 17.755], [4.212, 10.149, 15.465], [1.275, 3.472, 23.33], [6.417, 8.849, 19.836], [10.023, 2.178, 23.702], [10.8, 7.178, 15.025], [3.024, 0.809, 22.224], [2.995, 5.622, 16.107], [6.523, 7.431, 23.71], [4.775, 3.471, 23.327], [7.673, 8.747, 17.47], [6.526, 0.808, 22.224], [8.205, 6.522, 14.771], [10.158, 8.678, 19.302], [10.09, 0.966, 19.997], [4.773, 2.22, 21.741], [8.395, 2.252, 19.535], [4.974, 1.227, 17.975], [3.028, 4.619, 23.761], [4.774, -0.307, 21.938], [10.024, 6.064, 22.241], [3.023, 2.178, 23.695], [9.697, 0.239, 15.871], [9.627, 7.669, 13.629], [10.024, 9.875, 23.758], [1.275, 4.948, 21.949], [6.437, 10.235, 18.412], [1.273, 8.728, 23.337], [10.11, 4.904, 18.588], [9.621, 9.63, 13.951], [6.524, 2.177, 23.696], [1.267, 2.224, 21.743], [6.934, 7.248, 16.475], [6.525, 4.618, 23.76], [1.176, 2.255, 19.672], [1.265, 7.475, 21.755], [10.022, 7.432, 23.716], [9.93, 3.53, 20.058], [8.273, 2.222, 21.742], [2.808, 8.882, 19.636], [10.024, 0.811, 22.227], [6.234, 5.068, 18.521], [6.526, 6.06, 22.238], [8.276, 3.47, 23.329], [3.192, 7.793, 14.751], [6.518, 1.029, 20.076], [6.772, 3.477, 19.585], [4.913, 2.36, 19.605], [4.774, 8.727, 23.333], [8.276, 4.947, 21.946], [3.025, 9.874, 23.755], [1.359, 7.559, 19.675], [6.523, 9.873, 23.756], [3.022, 7.432, 23.708], [10.026, 4.62, 23.762], [1.802, 7.286, 16.218], [3.268, 0.186, 17.139], [8.274, 8.726, 23.336], [3.087, 6.387, 20.062], [3.024, 6.061, 22.238], [8.275, -0.307, 21.941], [4.772, 7.471, 21.753], [1.433, 1.156, 17.971], [2.687, 3.748, 16.978], [10.602, 1.14, 14.097], [9.598, 2.614, 15.836], [10.014, 0.161, 14.633], [6.965, 1.119, 15.202], [10.252, -0.225, 18.006], [4.392, 5.895, 14.531], [3.072, 1.587, 20.061], [2.154, 2.464, 14.078], [8.073, 5.999, 17.916], [8.34, 3.768, 14.656], [0.928, 3.488, 15.59], [3.124, 1.921, 15.927], [6.165, 1.64, 14.533], [11.432, 6.494, 17.898], [8.248, 0.786, 18.12], [6.687, 5.153, 13.076], [4.621, 9.257, 13.063], [1.781, 9.173, 16.934], [8.257, 7.634, 19.564], [6.252, 5.192, 15.673]]}, "notes_on_the_results": {"known_limit": "Where our DFT code holds a lanthanide's 4f shell in the core, it uses pslibrary's PAW files with an added f projector. That projector was set by agreement with VASP, so a repeat in VASP isn't wholly independent. "}, "run_times": ["melt and quench of 2 cells with the learned potential PET-MAD, 64 runs (165 atoms): 2,733 to 6,020 s each on 4 vCPUs (AMD EPYC).", "r²SCAN relaxation in our DFT code, 126 runs (165 atoms): 150 to 1,183 s each on 16 vCPUs (AMD EPYC, Intel Xeon).", "HSE06 single point in our DFT code, 4 runs (165 atoms): 540 to 1,807 s each on 16 vCPUs (AMD EPYC, Intel Xeon)."]}